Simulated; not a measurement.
{"formula": "SrCa3Te4", "space_group": "Cmmm", "property": "point defect", "of": {"defect": "Li on Ca's site", "site": ["Ca", "4f", 0.25, 0.25, 0.5]}, "method": {"name": "HSE06 supercell at one k-point, with the atoms held where r²SCAN+rVV10 left them after a search in PBEsol, and corrected for its size", "program": "VASP 6.6.1, with our DFT code for the band gap and the permittivities, and pydefect 0.10.1 for the correction", "known_error": "Only two deep acceptors' levels were checked, which were 0.06 and 0.13 eV deeper than measured; it binds localised holes less deeply than our study in r²SCAN, by up to 2 eV in the widest gaps."}, "notes": ["Only the nearest neighbours are listed, so longer bonds may be left out.", "A shallow level's depth isn't the hybrid's own, since the model takes its mass and permittivity from the study in r²SCAN.", "The remaining notes are on the crystal's structure and ground state.", "The gap in r²SCAN+rVV10 is typically 20 to 30% too narrow, by our tests.", "With spin–orbit coupling a gap in r²SCAN+rVV10 is usually too narrow, so it needn't be nearer the real one than the gap without."], "caution": "Some of these results are doubtful; see the notes after them.", "structure": {"cell": {"a": 9.095, "b": 12.858, "c": 4.545}, "sites": [["Sr", "2a", 0, 0, 0], ["Ca", "2b", 0.5, 0, 0], ["Ca", "4f", 0.25, 0.25, 0.5], ["Te", "4h", 0.2586, 0, 0.5], ["Te", "4i", 0, 0.2543, 0]], "relaxed_in": "r²SCAN+rVV10", "starting_structure": "a calculated one from the Alexandria database"}, "values": {"host_band_gap_eV": 2.31, "stable_charges": [0, -1], "further_charges_may_be_stable": true, "transition_levels": [{"charges": "0/-1", "above_valence_band_eV": 0.05, "below_conduction_band_eV": 2.26, "kind": "shallow acceptor"}]}, "ground_state": {"method": "r²SCAN+rVV10", "program": "our DFT code", "energy_above_hull_meV_per_atom": 9, "magnetic_order": "none"}, "notes_on_the_results": {"notes": ["Charges from +1 to −1 were calculated, in a supercell of 48 atoms whose images lie 12.0 Å apart. There, at one mean-value k-point, away from Γ, VASP relaxed ten defect structures with PBEsol, and then, with r²SCAN+rVV10, the best at each charge that the defect held. A relaxation stops, often at its first step in the second functional, once it is predicted to gain under 4 meV more in the first or 8 meV in the second, and that gain is counted. One that runs out of steps may have up to 50 meV left. The size correction (after Kumagai and Oba) uses a static permittivity of 11.2. Of two sites it is on the one that is lowest at a charge of −1, by 0.04 eV in PBEsol. Its other charges were started only there, and on another site its levels may differ.", "VASP then ran HSE06 on three of the defect's structures and on the perfect cell, with the atoms held. Those are the states that were stable in r²SCAN or might become so, and the hybrid hasn't tested any other charge. The valence-band top is the perfect cell's highest level, moved by r²SCAN's step from its k-point to the true top, and the gap of 2.3 eV is HSE06's by our DFT code. These values leave out spin–orbit coupling, which narrows the ground state's gap by 0.27 eV.", "As the Fermi level rises through the gap, the defect's charge goes from 0 to −1. (0/−1) is shallow: no deeper state of its hole was found, and a hydrogen-like model with a calculated band mass of 0.48 free-electron masses binds it by roughly 0.052 eV. No positive state was found to be stable in the gap (but no starting structure put a second hole into the first one's distortion).", "Counting from the valence-band top, the study from r²SCAN+rVV10's energies, in the same gap, has (0/−1) at 0.07 eV. That study's energy at a charge of 0 isn't plain r²SCAN's, whose self-interaction tends to spread a carrier. The trapped hole's energy is taken from its orbital, as calculated in the same structure without that carrier.", "At a charge of −1, it has 6 Te at 3.18 to 3.31 Å, where Ca had 6 Te at 3.22 Å."]}, "run_times": {"this_property": ["Our DFT code, r²SCAN single point, 2 runs (8 atoms): 9 s (32 k-points) and 18 s (128 k-points) on 4 vCPUs (AMD EPYC).", "Our DFT code, r²SCAN single point with band energies, 2 runs (8 atoms, 32 k-points): 10 s (bands at 15 k-points) and 16 s (bands at 63 k-points) on 4 vCPUs (AMD EPYC).", "Our DFT code, HSE06 single point with band energies (8 atoms, 45 k-points, bands at 1 k-point): 47 s on 16 vCPUs (Intel Xeon).", "Our DFT code, r²SCAN single point with band energies (8 atoms, 105 k-points, bands at 4 k-points): 10 s on 4 vCPUs (Intel Xeon).", "Our DFT code, r²SCAN DFPT Γ-point phonons, permittivity and Born charges with their ground state (8 atoms, 54 k-points, further k-points of its own for the field's response): 1.9 min on 16 vCPUs (Intel Xeon).", "pydefect, finite-size charge corrections, 17 runs: 1 to 3 s each on 4 vCPUs, summing to 35 s.", "Its runs, timed or not, include those on the perfect crystal, and the semilocal search for the defect's structures."]}}